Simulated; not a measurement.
{"formula": "Ba6Bi2SbAs", "space_group": "P2_1/c", "property": "effective masses", "method": {"name": "r²SCAN+rVV10 without spin–orbit coupling or phonons, as the bare bands' conductivity masses, averaged over each edge's carriers at 300 K", "program": "The DFT code and BoltzTraP2 26.3.1"}, "notes": ["A carrier's mass is the harmonic mean over directions.", "The distance to the next band is the least at one k-point, among the states within 0.1 eV of the edge.", "Spin–orbit coupling on its heavy atoms can change the masses markedly.", "The remaining notes are on the crystal's structure and ground state.", "Without spin–orbit coupling, the gap in r²SCAN+rVV10 of a compound of Pb, Bi or Po can be far wider than the real one, as it is in PbTe and Bi₂Te₃.", "With spin–orbit coupling a gap in r²SCAN+rVV10 is usually too narrow, so it needn't be nearer the real one than the gap without."], "caution": "Some of these results are doubtful; see the notes after them.", "structure": {"cell": {"a": 8.48, "b": 9.148, "c": 14.705, "beta": 125.13}, "sites": [["Ba", "4e", 0.1251, 0.1823, 0.4336], ["Ba", "4e", 0.2535, 0.6948, 0.4304], ["Ba", "4e", 0.3985, 0.0697, 0.257], ["Bi", "4e", 0.2215, 0.0807, 0.7494], ["Sb", "2a", 0, 0, 0], ["As", "2d", 0.5, 0, 0.5]], "relaxed_in": "r²SCAN+rVV10", "starting_structure": "a calculated one from the Alexandria database"}, "values": {"electron_mass_mₑ": 0.23, "electron_masses_by_direction_mₑ": {"at 15° from [10−1]": 0.21, "along b": 0.23, "at 20° from [101]": 0.24}, "electron_density_of_states_mass_mₑ": 0.21, "effective_density_of_conduction_states_at_300_K_per_cm3": 2.4e+18, "conduction_bottom_at": "Γ", "distance_to_the_next_conduction_band_eV": 0.57, "hole_mass_mₑ": 3.3, "hole_masses_by_direction_mₑ": {"along b": 2.8, "at 7° from c": 3.2, "at 7° from the normal to the bc plane": 4.1}, "hole_density_of_states_mass_mₑ": 6.5, "effective_density_of_valence_states_at_300_K_per_cm3": 4.2e+20, "valence_top_at": "Γ", "distance_to_the_next_valence_band_eV": 0.0}, "ground_state": {"method": "r²SCAN+rVV10", "program": "dft", "energy_above_hull_meV_per_atom": 56, "magnetic_order": "none"}, "notes_on_the_results": {"on_the_method": {"known_error": "We have no test on bands as narrow as its holes', whose masses depend strongly on the functional, and whose real carriers often hop as small polarons."}}, "run_times": {"this_property": ["r²SCAN+rVV10 single point with band energies, 6 runs (20 atoms, 24 k-points): from 20 s (bands at 22 k-points) to 2.1 min (bands at 320 k-points) on 16 vCPUs (AMD EPYC), summing to 7.3 min.", "BoltzTraP2, band interpolation and Boltzmann transport (20 atoms, 14 bands, 496 irreducible k-points): 17 s on 4 vCPUs (AMD EPYC).", "Together these used 2.0 vCPU-hours."]}}